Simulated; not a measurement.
{"material": "amorphous Ti₄₃Nb₃₆Ta₂₁ oxide", "nominal_atomic_percent": {"Nb": 10.96, "O": 69.56, "Ta": 6.39, "Ti": 13.09}, "how_its_cells_were_made": "The learned potential PET-MAD-S 1.6 cooled 6 melts of about 101 atoms (starting temperature 3200 to 3800 K) at 69 to 84 K/ps, with its pressure corrected to DFT's, to 45% of their starting temperature, and then to 300 K in a few ps. VASP, in r²SCAN+rVV10 without spin, then relaxed each glass's atoms and volume at 0 K. Springs kept the hot anions from pairing. So fast a quench leaves more disorder than a real glass has, and the composition may really crystallise or unmix.", "cell": "Number 2 of 6. One cell's values scatter about the glass's.", "atoms_in_the_cell": {"Nb": 12, "O": 71, "Ta": 6, "Ti": 13}, "structure": {"method": "A learned potential's quench, last relaxed in r²SCAN+rVV10 by our DFT code.", "cubic_cell_side_angstrom": 10.966, "positions_angstrom": {"Nb": [[5.46, 2.27, 1.32], [5.02, 5.1, 7.99], [1.26, 2.59, 8.51], [1.57, 5.96, 7.61], [3.44, 9.3, 2.81], [0.94, 9.26, 0.11], [5.96, 7.62, 2.58], [5.24, 9.33, 10.24], [4.85, 1.61, 9.19], [9.11, 7.86, 0.95], [2.15, 10.43, 8.65], [2.35, 4.81, 3.99]], "O": [[5.33, 4.85, 6.01], [6.5, 0.67, 1.67], [3.07, 0.19, 2.49], [8.53, 1.93, 0.49], [4.22, 4.86, 3.45], [0.11, 1.91, 1.31], [0.08, 10.21, 5.97], [10.9, 7.79, 5.0], [10.49, 2.81, 9.37], [5.55, 2.27, 5.85], [6.09, 9.39, 6.38], [0.05, 2.76, 6.72], [9.04, 5.42, 4.36], [2.06, 3.95, 7.64], [9.77, 2.27, 4.62], [5.72, 6.34, 1.11], [3.04, 6.14, 0.02], [5.89, 5.25, 9.64], [3.91, 0.35, 5.1], [6.74, 6.58, 3.88], [4.09, 10.57, 9.41], [6.54, 6.25, 7.37], [9.14, 0.72, 6.83], [3.96, 1.46, 0.27], [6.88, 4.0, 4.24], [5.86, 8.14, 8.91], [1.88, 2.91, 10.38], [2.07, 2.68, 2.52], [6.79, 3.73, 1.58], [1.26, 7.72, 7.22], [9.0, 0.28, 9.68], [1.0, 5.81, 9.33], [2.57, 9.84, 7.05], [1.9, 8.92, 1.68], [7.44, 8.7, 1.73], [5.45, 9.4, 3.35], [4.78, 2.21, 3.14], [8.22, 6.01, 1.63], [9.79, 7.58, 2.64], [2.03, 5.61, 2.24], [2.83, 1.4, 8.52], [4.64, 3.27, 8.29], [3.1, 3.12, 4.9], [2.28, 5.89, 5.4], [5.79, 0.7, 7.84], [4.07, 7.34, 2.78], [2.51, 9.02, 4.37], [6.73, 10.31, 10.47], [8.8, 0.02, 2.33], [0.09, 7.4, 0.3], [8.14, 7.18, 6.01], [9.47, 3.48, 2.37], [1.06, 1.22, 4.3], [8.08, 7.13, 10.42], [8.58, 9.04, 7.98], [3.53, 6.15, 8.0], [6.95, 0.45, 4.63], [8.33, 9.13, 4.26], [0.13, 4.58, 0.68], [6.12, 2.24, 10.32], [0.29, 9.59, 9.05], [10.9, 5.37, 6.66], [0.48, 4.09, 4.13], [8.53, 4.4, 10.5], [9.82, 9.56, 0.47], [0.59, 0.73, 7.95], [2.37, 8.84, 9.93], [8.31, 4.25, 6.5], [1.47, 0.17, 10.91], [4.63, 8.95, 0.96], [4.29, 3.9, 1.0]], "Ta": [[10.02, 4.1, 5.67], [8.02, 4.54, 2.78], [7.05, 8.18, 7.36], [9.75, 10.54, 8.25], [9.88, 3.22, 0.11], [5.6, 0.4, 5.91]], "Ti": [[9.25, 7.58, 4.42], [7.21, 5.59, 10.87], [8.19, 0.22, 0.58], [0.14, 2.47, 3.09], [2.09, 1.77, 0.76], [7.39, 10.33, 3.23], [2.92, 1.46, 3.92], [1.22, 8.85, 5.74], [10.62, 1.11, 5.86], [1.24, 5.92, 0.28], [5.05, 3.52, 4.63], [7.21, 5.47, 5.67], [3.94, 5.55, 1.5]]}}, "density": {"method": "The volume that VASP's r²SCAN+rVV10 gave after the learned potential's quench.", "known_error": "It was 4% from the measured density (root mean square) in 45 oxide glasses and dense films.", "g_per_cm3": 4.99}, "thermal_conductivity": {"method": "Calculated by the harmonic theory of Allen and Feldman, in r²SCAN+rVV10 without spin, by our plane-wave PAW DFT code. That relaxed the cell's atoms again at its volume, to 0.003 eV/Å, and found its force constants by perturbation theory, at 500 eV and Γ. They were interpolated to 4×4×4 wavevectors, with the long-ranged forces of the Born charges. A mode's diffusivity sums its couplings to the others by the heat flux, and we gave that sum's delta function a Gaussian's standard deviation of 1.1 meV, which is four spacings of the lower half of the modes. The modes have Bose–Einstein statistics, and the structure is frozen at every temperature. Anharmonicity, the long free paths of sound waves, any electrons' heat and a film's interfaces are left out.", "known_error": "It usually reads low, and it failed its check on films. For about 55 bulk oxide glasses at room temperature, it gave a median 0.8 of the measured value, and 0.65 to 1.1 for eight in ten. About a quarter of those were measured as diffusivities, which we multiplied by our own heat capacities. For 19 oxide and nitride films the median was 0.8 too, but that range was 0.5 to 1.6, and it predicted the changes between one laboratory's films no better than assuming none. In–Zn and In–Ga–Zn oxides read 0.45 to 0.75, and no oxide of Hf or Zr could be checked. Other temperatures are nearly unchecked, and the cold values can be much lower still, as Si₃N₄'s was at 100 K.", "at_300_k_w_per_m_k": 0.832, "along_x_y_and_z_at_300_k_w_per_m_k": [0.806, 0.865, 0.824], "by_temperature_w_per_m_k": {"100 K": 0.406, "150 K": 0.57, "200 K": 0.687, "250 K": 0.771, "300 K": 0.832, "400 K": 0.91, "500 K": 0.956, "600 K": 0.984}}, "dielectric_response": {"method": "Perturbation theory in r²SCAN+rVV10 by our DFT code, on a shifted 2×2×2 mesh, with the ions' part from the harmonic modes at Γ. One soft mode can dominate that part in a cell.", "known_error": "These weren't themselves checked against measurements. In 356 oxide cells both constants were a median 2% above those of a method in VASP, whose static constant erred by about 25% against measured oxides. That one was 1.6 to 1.8 times too high for five of nine films with much La or Zr, and only 0.4 to 0.6 of the four highest measured constants, those of Nb₂O₅, SrTa₂O₆, LaLuO₃ and a bismuth borate.", "electronic_dielectric_constant": 4.94, "static_dielectric_constant": 29.5, "mean_born_charges_e": {"Nb": 6.29, "O": -2.58, "Ta": 6.43, "Ti": 5.34}}, "run_times": ["r²SCAN+rVV10 relaxation, perturbation theory with a field and Allen–Feldman sums in our DFT code (102 atoms): 609 s on 16 vCPUs (AMD EPYC)."]}